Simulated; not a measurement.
{"material": "Zr(0001) on VB(101) (CrB structure)", "family": "metal films on borides", "design": {"metal": "Zr(0001)", "substrate": "VB(101)"}, "interface": "Zr(0001) on VB(101) (CrB structure)", "metal_structure": "hcp", "model": "A clean film on a clean face, at 0 K. It is strained to a common cell with at least six of its atoms to a layer, and never to a smaller one or a multiple of that, even where the two lattices match, so it usually meets the face at many different sites. The work of adhesion is the work to part them, or twice the metal's surface energy if that is less. The contact angle follows from it by the Young–Dupré equation.", "method": "r²SCAN+rVV10 with PAW at 450 eV, in the DFT code. The learned potential PET-MAD searched for the face's reconstruction and the film's placing, and DFT relaxed the lowest that it found, with the ceramic's lower half held and the film's outer layers rigid. There is no dipole correction. Each material's crystal and surface energy, and an insulator's band edges, were calculated once beforehand, and aren't among this design's timed runs.", "check_against_measurements": {"summary": "The work of adhesion was compared with published wetting, mostly read at second hand (Samsonov 1973, Passerone 2006 and 2007, and others). Nearly all is of liquid drops, whose works were divided by 0.78, the median ratio of the liquids' measured tensions to the calculated surface energies. On 18 pairs, changes were 1.21 J/m² off, against 1.36 for predicting none. All 18 were calculated to wet fully, though 13 were measured at over 90°, perhaps on oxidised faces. Each value is then twice the metal's surface energy, whatever the substrate. With one disputed pair, Cu on TiB₂, the method is no better than predicting no change. The height is unchecked. Those pairs are all on TiB₂, ZrB₂ and HfB₂, so the other borides are unchecked, as are films of Sb, Bi and compounds.", "properties": {"work of adhesion": {"bar": "missed, with an error in a change of 1.21 J/m² where at most 0.45 was allowed, and 55% of signs right where 80% were needed", "least_change_taken_as_resolved": "1.3 J/m²"}}}, "known_limit": "The work to part is the strained film's, while the metal's surface energy is the unstrained one. The contact angle, the cap on the work of adhesion and any interface energy therefore mix the two, and may be biased where the strain changes the film's area by over 5%, as it does in this cell. The size of that bias wasn't calculated.", "caution": "Some of these results are doubtful; see the notes after them.", "work_of_adhesion_J_per_m2": 3.9, "work_to_part_J_per_m2": 4.41, "work_to_part_before_sides_relax_J_per_m2": 5.01, "work_to_part_by_PET_MAD_J_per_m2": 4.09, "given_back_as_sides_relax_J_per_m2": {"film": 0.48, "ceramic": 0.11}, "contact_angle_degrees": 0, "metal_surface_energy_J_per_m2": 1.95, "ceramic_surface_energy_mean_of_both_faces_J_per_m2": 3.91, "first_layer_above_highest_ceramic_atom_angstrom": 1.83, "first_layer_to_nearest_ceramic_atom": {"Zr–V": {"least_angstrom": 2.61, "mean_angstrom": 2.81, "film_atoms": 12, "film_atoms_near_the_least": 10, "near_means_within_angstrom": 0.35}, "Zr–B": {"least_angstrom": 2.33, "mean_angstrom": 2.51, "film_atoms": 12, "film_atoms_near_the_least": 10, "near_means_within_angstrom": 0.35}}, "in_the_top_angstrom_of_a_cell_of_the_bare_face": "4 B and 2 V", "area_angstrom2": 101.4, "film_principal_strains": [0.0013, -0.0681], "angle_as_laid_between_film_shortest_in_plane_bond_and_face_shortest_repeat_degrees": 0.0, "k_mesh": [3, 2, 1], "crystals": ["VB is indexed in Cmcm, with a = 3.025 Å, b = 7.993 Å, c = 2.954 Å, as DFT relaxed it. It started from the Crystallography Open Database's entry 2107291, which PET-MAD relaxed first."], "structure_relaxed_by_PET_MAD": {"cell_angstrom": [[4.228, 7.993, 0.0], [-8.457, 7.993, 0.0], [0.0, 0.0, 28.305]], "elements": ["V", "V", "V", "V", "V", "V", "B", "B", "B", "B", "B", "B", "V", "V", "V", "V", "V", "V", "B", "B", "B", "B", "B", "B", "V", "V", "V", "V", "V", "V", "B", "B", "B", "B", "B", "B", "V", "V", "V", "V", "V", "V", "B", "B", "B", "B", "B", "B", "V", "V", "V", "B", "B", "B", "V", "V", "V", "B", "B", "B", "V", "V", "V", "V", "V", "V", "B", "B", "B", "B", "B", "B", "V", "V", "V", "V", "V", "V", "B", "B", "B", "B", "B", "B", "V", "V", "V", "V", "V", "V", "B", "B", "B", "B", "B", "B", "Zr", "Zr", "Zr", "Zr", "Zr", "Zr", "Zr", "Zr", "Zr", "Zr", "Zr", "Zr", "Zr", "Zr", "Zr", "Zr", "Zr", "Zr", "Zr", "Zr", "Zr", "Zr", "Zr", "Zr", "Zr", "Zr", "Zr", "Zr", "Zr", "Zr", "Zr", "Zr", "Zr", "Zr", "Zr", "Zr", "Zr", "Zr", "Zr", "Zr", "Zr", "Zr", "Zr", "Zr", "Zr", "Zr", "Zr", "Zr"], "positions_angstrom": [[-3.676, 13.201, 5.536], [0.553, 5.207, 5.536], [-3.676, 5.207, 5.536], [-5.79, 6.782, 5.536], [2.667, 6.782, 5.536], [-1.561, 6.782, 5.536], [-7.862, 7.44, 5.5], [0.595, 7.44, 5.5], [-3.634, 7.44, 5.5], [-1.52, 12.542, 5.5], [-5.748, 12.542, 5.5], [-1.52, 4.549, 5.5], [-2.591, 9.149, 6.544], [-6.819, 9.149, 6.544], [1.637, 9.149, 6.544], [-0.477, 10.834, 6.545], [-4.705, 10.834, 6.545], [-0.477, 2.84, 6.545], [-2.584, 11.456, 6.384], [1.644, 3.463, 6.384], [-2.584, 3.463, 6.384], [-0.47, 8.526, 6.384], [-4.698, 8.526, 6.384], [-0.47, 0.533, 6.384], [-1.497, 13.18, 7.592], [2.731, 5.187, 7.592], [-1.497, 5.187, 7.592], [-3.611, 14.796, 7.592], [0.617, 6.803, 7.592], [-3.611, 6.803, 7.592], [-5.718, 7.508, 7.57], [2.738, 7.508, 7.57], [-1.49, 7.508, 7.57], [-3.604, 12.476, 7.57], [0.624, 4.482, 7.57], [-3.604, 4.482, 7.57], [-0.416, 9.174, 8.627], [-4.645, 9.174, 8.627], [-0.416, 1.181, 8.627], [-2.53, 10.809, 8.627], [-6.759, 10.809, 8.627], [-2.53, 2.816, 8.627], [-0.416, 11.488, 8.627], [-4.645, 11.488, 8.627], [-0.416, 3.495, 8.627], [-2.53, 8.496, 8.627], [-6.759, 8.496, 8.627], [1.698, 8.496, 8.627], [-3.557, 13.17, 9.71], [0.663, 5.178, 9.722], [-3.558, 5.176, 9.711], [-7.784, 7.485, 9.688], [0.67, 7.477, 9.719], [-3.558, 7.486, 9.699], [-5.667, 6.814, 9.7], [2.782, 6.807, 9.716], [-1.449, 6.811, 9.715], [-1.44, 12.5, 9.699], [-5.674, 12.506, 9.72], [-1.447, 4.505, 9.708], [-2.488, 9.175, 10.737], [-6.703, 9.167, 10.747], [1.758, 9.158, 10.728], [-0.356, 10.816, 10.752], [-4.587, 10.832, 10.738], [-0.369, 2.82, 10.752], [-2.475, 11.51, 10.738], [1.736, 3.514, 10.759], [-2.488, 3.504, 10.746], [-0.38, 8.478, 10.749], [-4.603, 8.487, 10.735], [-0.361, 0.478, 10.735], [-1.348, 13.165, 11.817], [-5.628, 13.147, 11.868], [-1.405, 5.169, 11.836], [-3.45, 14.797, 11.768], [0.709, 6.84, 11.882], [-3.502, 6.818, 11.811], [-5.608, 7.494, 11.864], [2.868, 7.446, 11.91], [-1.43, 7.48, 11.896], [-3.477, 12.533, 11.94], [0.69, 4.524, 11.911], [-3.503, 4.493, 11.889], [-0.353, 9.168, 12.776], [-4.619, 9.262, 12.766], [-0.321, 1.208, 12.757], [-2.436, 10.753, 12.744], [-6.695, 10.818, 12.8], [-2.49, 2.736, 12.779], [-0.364, 11.457, 12.926], [-4.526, 11.455, 12.791], [-0.374, 3.436, 12.847], [-2.52, 8.561, 12.813], [-6.705, 8.496, 12.898], [1.81, 8.545, 12.76], [-7.381, 20.891, 14.36], [-5.24, 18.452, 15.144], [-4.372, 14.999, 14.317], [-10.7, 20.656, 14.563], [-8.628, 18.378, 15.218], [-7.071, 15.932, 15.005], [-5.106, 12.027, 15.038], [-11.659, 17.521, 15.16], [-5.718, 23.121, 14.444], [-3.559, 21.032, 14.383], [-2.424, 17.421, 15.212], [-9.413, 23.083, 14.311], [-7.692, 22.769, 17.244], [-6.016, 20.2, 17.41], [-4.153, 17.057, 17.668], [-10.942, 22.603, 17.264], [-9.041, 20.16, 17.548], [-7.147, 17.364, 17.742], [-5.596, 14.388, 17.374], [-12.124, 19.831, 17.613], [-10.269, 17.221, 17.711], [-8.656, 14.604, 17.462], [-2.908, 19.77, 17.474], [-9.371, 25.239, 17.724], [-7.283, 20.734, 20.235], [-5.521, 18.069, 20.235], [-3.759, 15.405, 20.235], [-10.454, 20.734, 20.235], [-8.692, 18.069, 20.235], [-6.93, 15.405, 20.235], [-5.169, 12.74, 20.235], [-11.864, 18.069, 20.235], [-5.873, 23.398, 20.235], [-4.112, 20.734, 20.235], [-2.35, 18.069, 20.235], [-9.045, 23.398, 20.235], [-7.4, 22.51, 22.804], [-5.639, 19.846, 22.804], [-3.877, 17.181, 22.804], [-10.572, 22.51, 22.804], [-8.81, 19.846, 22.804], [-7.048, 17.181, 22.804], [-5.286, 14.517, 22.804], [-11.981, 19.846, 22.804], [-10.219, 17.181, 22.804], [-8.458, 14.517, 22.804], [-2.467, 19.846, 22.804], [-9.162, 25.175, 22.804]]}, "structure_relaxed_by_DFT": {"cell_angstrom": [[4.228, 7.993, 0.0], [-8.457, 7.993, 0.0], [0.0, 0.0, 28.305]], "elements": ["V", "V", "V", "V", "V", "V", "B", "B", "B", "B", "B", "B", "V", "V", "V", "V", "V", "V", "B", "B", "B", "B", "B", "B", "V", "V", "V", "V", "V", "V", "B", "B", "B", "B", "B", "B", "V", "V", "V", "V", "V", "V", "B", "B", "B", "B", "B", "B", "V", "V", "V", "B", "B", "B", "V", "V", "V", "B", "B", "B", "V", "V", "V", "V", "V", "V", "B", "B", "B", "B", "B", "B", "V", "V", "V", "V", "V", "V", "B", "B", "B", "B", "B", "B", "V", "V", "V", "V", "V", "V", "B", "B", "B", "B", "B", "B", "Zr", "Zr", "Zr", "Zr", "Zr", "Zr", "Zr", "Zr", "Zr", "Zr", "Zr", "Zr", "Zr", "Zr", "Zr", "Zr", "Zr", "Zr", "Zr", "Zr", "Zr", "Zr", "Zr", "Zr", "Zr", "Zr", "Zr", "Zr", "Zr", "Zr", "Zr", "Zr", "Zr", "Zr", "Zr", "Zr", "Zr", "Zr", "Zr", "Zr", "Zr", "Zr", "Zr", "Zr", "Zr", "Zr", "Zr", "Zr"], "positions_angstrom": [[-3.676, 13.201, 5.536], [0.553, 5.207, 5.536], [-3.676, 5.207, 5.536], [-5.79, 6.782, 5.536], [2.667, 6.782, 5.536], [-1.561, 6.782, 5.536], [-7.862, 7.44, 5.5], [0.595, 7.44, 5.5], [-3.634, 7.44, 5.5], [-1.52, 12.542, 5.5], [-5.748, 12.542, 5.5], [-1.52, 4.549, 5.5], [-2.591, 9.149, 6.544], [-6.819, 9.149, 6.544], [1.637, 9.149, 6.544], [-0.477, 10.834, 6.545], [-4.705, 10.834, 6.545], [-0.477, 2.84, 6.545], [-2.584, 11.456, 6.384], [1.644, 3.463, 6.384], [-2.584, 3.463, 6.384], [-0.47, 8.526, 6.384], [-4.698, 8.526, 6.384], [-0.47, 0.533, 6.384], [-1.497, 13.18, 7.592], [2.731, 5.187, 7.592], [-1.497, 5.187, 7.592], [-3.611, 14.796, 7.592], [0.617, 6.803, 7.592], [-3.611, 6.803, 7.592], [-5.718, 7.508, 7.57], [2.738, 7.508, 7.57], [-1.49, 7.508, 7.57], [-3.604, 12.476, 7.57], [0.624, 4.482, 7.57], [-3.604, 4.482, 7.57], [-0.416, 9.174, 8.627], [-4.645, 9.174, 8.627], [-0.416, 1.181, 8.627], [-2.53, 10.809, 8.627], [-6.759, 10.809, 8.627], [-2.53, 2.816, 8.627], [-0.416, 11.488, 8.627], [-4.645, 11.488, 8.627], [-0.416, 3.495, 8.627], [-2.53, 8.496, 8.627], [-6.759, 8.496, 8.627], [1.698, 8.496, 8.627], [-3.562, 13.168, 9.7], [0.661, 5.174, 9.718], [-3.558, 5.174, 9.706], [-7.783, 7.489, 9.686], [0.671, 7.476, 9.719], [-3.557, 7.486, 9.7], [-5.67, 6.815, 9.692], [2.78, 6.807, 9.703], [-1.449, 6.812, 9.709], [-1.437, 12.498, 9.699], [-5.672, 12.502, 9.72], [-1.444, 4.503, 9.713], [-2.483, 9.175, 10.717], [-6.704, 9.173, 10.731], [1.759, 9.164, 10.712], [-0.352, 10.809, 10.731], [-4.584, 10.832, 10.736], [-0.368, 2.811, 10.729], [-2.468, 11.512, 10.726], [1.744, 3.514, 10.754], [-2.487, 3.507, 10.74], [-0.373, 8.472, 10.741], [-4.601, 8.482, 10.724], [-0.36, 0.474, 10.728], [-1.36, 13.178, 11.804], [-5.617, 13.155, 11.856], [-1.405, 5.159, 11.846], [-3.468, 14.794, 11.758], [0.714, 6.821, 11.865], [-3.51, 6.815, 11.807], [-5.61, 7.494, 11.859], [2.874, 7.437, 11.92], [-1.425, 7.473, 11.892], [-3.46, 12.524, 11.929], [0.7, 4.514, 11.895], [-3.508, 4.494, 11.895], [-0.338, 9.179, 12.75], [-4.616, 9.249, 12.734], [-0.319, 1.216, 12.742], [-2.428, 10.725, 12.7], [-6.669, 10.792, 12.781], [-2.482, 2.755, 12.761], [-0.369, 11.455, 12.904], [-4.483, 11.446, 12.854], [-0.355, 3.419, 12.829], [-2.511, 8.551, 12.806], [-6.704, 8.487, 12.887], [1.821, 8.569, 12.755], [-7.503, 20.911, 14.396], [-5.279, 18.504, 15.069], [-4.333, 15.005, 14.316], [-10.808, 20.612, 14.496], [-8.638, 18.348, 15.148], [-7.023, 15.904, 14.955], [-5.226, 12.001, 15.07], [-11.701, 17.476, 15.089], [-5.698, 23.086, 14.395], [-3.558, 21.031, 14.336], [-2.423, 17.41, 15.194], [-9.456, 23.076, 14.309], [-7.679, 22.746, 17.298], [-6.045, 20.177, 17.441], [-4.156, 17.077, 17.59], [-10.9, 22.602, 17.277], [-9.073, 20.141, 17.48], [-7.182, 17.363, 17.688], [-5.537, 14.413, 17.367], [-12.087, 19.826, 17.527], [-10.271, 17.222, 17.632], [-8.682, 14.588, 17.434], [-2.901, 19.808, 17.463], [-9.362, 25.245, 17.681], [-7.309, 20.739, 20.196], [-5.547, 18.074, 20.196], [-3.785, 15.41, 20.196], [-10.48, 20.739, 20.196], [-8.718, 18.074, 20.196], [-6.956, 15.41, 20.196], [-5.195, 12.745, 20.196], [-11.89, 18.074, 20.196], [-5.899, 23.403, 20.196], [-4.138, 20.739, 20.196], [-2.376, 18.074, 20.196], [-9.071, 23.403, 20.196], [-7.426, 22.515, 22.765], [-5.664, 19.85, 22.765], [-3.903, 17.186, 22.765], [-10.598, 22.515, 22.765], [-8.836, 19.85, 22.765], [-7.074, 17.186, 22.765], [-5.312, 14.522, 22.765], [-12.007, 19.85, 22.765], [-10.245, 17.186, 22.765], [-8.483, 14.522, 22.765], [-2.493, 19.85, 22.765], [-9.188, 25.179, 22.765]]}, "work_of_adhesion_is_capped": "The calculated work to part is larger than the metal's own work of cohesion, so the work of adhesion is the latter. The work to part is the interface's, and a margin of under about 0.1 J/m² doesn't settle which would break first.", "notes_on_the_results": {"warnings": ["The first layer's atoms have moved sideways against one another by 0.5 Å in rms, so that layer has turned or rearranged under the rest of the film, and the results are for that structure. In PET-MAD this placing takes 4.09 J/m² to part, against a median of 4.08 for all 16."]}, "run_times": ["search of a film's placings with PET-MAD (144 atoms): 88 s on 16 vCPUs (AMD EPYC).", "r²SCAN+rVV10 relaxation of a slab, 5 runs (48 to 144 atoms): 74 to 507 s each on 16 vCPUs (AMD EPYC, Intel Xeon)."]}